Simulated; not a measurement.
{"material": "amorphous Sb₅₈Se₄₂", "nominal_atomic_percent": {"Sb": 58.0, "Se": 42.0}, "how_its_cells_were_made": "A learned potential (a NEP) cooled 6 melts of about 100 atoms (starting temperature 1200 K) at 0.7 to 2.1 K/ps, under 0.3 GPa, and another, PET-MAD, annealed them. VASP, in r²SCAN+rVV10 without spin, then relaxed each glass's atoms and volume at 0 K. The melts were cooled under a load, which was chosen to bring six trial glasses near their measured densities. So fast a quench leaves more disorder than a real glass has, and the composition may really crystallise or unmix.", "cell": "Number 5 of 6. One cell's values scatter about the glass's.", "atoms_in_the_cell": {"Sb": 58, "Se": 42}, "structure": {"method": "A learned potential's quench, last relaxed in r²SCAN+rVV10 by our DFT code.", "cubic_cell_side_angstrom": 14.562, "positions_angstrom": {"Sb": [[9.68, 8.81, 14.21], [7.07, 13.49, 6.61], [4.17, 10.66, 5.88], [0.5, 7.38, 11.59], [13.76, 0.43, 7.79], [6.09, 7.67, 0.89], [9.79, 9.86, 4.84], [0.27, 10.46, 0.75], [12.77, 11.0, 7.2], [1.21, 3.83, 7.97], [13.43, 2.15, 11.54], [10.26, 12.53, 7.51], [9.62, 5.79, 9.56], [5.99, 1.44, 3.73], [5.32, 9.56, 9.27], [1.89, 12.23, 7.96], [2.08, 11.75, 2.61], [9.08, 13.83, 0.38], [6.11, 10.52, 3.74], [9.07, 9.24, 9.42], [4.29, 10.34, 1.51], [5.95, 8.73, 12.05], [13.63, 11.04, 10.17], [6.11, 4.1, 12.15], [3.63, 11.57, 12.27], [0.57, 1.29, 3.74], [8.28, 6.86, 6.17], [5.03, 4.03, 9.48], [4.34, 2.11, 0.54], [3.44, 13.41, 5.15], [11.52, 10.74, 1.43], [13.21, 9.33, 12.59], [2.89, 2.46, 10.71], [9.44, 1.27, 12.75], [1.54, 9.64, 9.8], [2.41, 14.16, 12.6], [12.17, 4.37, 3.2], [1.62, 9.8, 4.67], [7.87, 0.63, 8.87], [5.32, 12.53, 14.48], [7.69, 13.2, 10.99], [8.52, 6.22, 0.12], [5.11, 12.35, 9.92], [13.1, 14.35, 0.33], [3.36, 6.93, 7.26], [6.68, 4.77, 4.89], [1.49, 6.81, 1.59], [0.58, 7.95, 7.62], [0.43, 4.22, 3.85], [9.55, 2.57, 5.54], [7.72, 6.44, 11.94], [0.51, 13.58, 10.03], [3.91, 5.77, 12.97], [10.08, 11.78, 10.25], [12.03, 6.63, 5.02], [11.25, 13.69, 3.97], [11.72, 4.4, 12.29], [12.16, 6.37, 1.13]], "Se": [[11.67, 0.25, 11.75], [13.9, 6.47, 9.39], [13.96, 4.54, 6.21], [10.6, 3.08, 14.21], [3.56, 2.48, 3.0], [3.33, 14.17, 0.59], [4.69, 0.92, 11.78], [10.38, 0.51, 8.17], [10.64, 0.7, 1.94], [5.33, 13.52, 3.27], [0.14, 12.64, 6.04], [6.8, 1.63, 1.16], [4.54, 5.56, 0.99], [4.95, 0.45, 6.61], [0.24, 12.5, 13.6], [3.21, 4.53, 6.32], [7.25, 6.26, 8.55], [0.16, 1.68, 1.17], [8.48, 0.13, 4.72], [10.02, 7.56, 3.58], [12.31, 10.32, 4.59], [10.32, 5.28, 6.67], [10.99, 12.26, 13.93], [2.12, 3.86, 12.76], [6.46, 7.85, 3.43], [7.33, 3.08, 6.78], [13.14, 2.75, 9.04], [3.57, 6.17, 9.77], [10.93, 8.88, 7.66], [13.73, 5.15, 14.07], [1.92, 8.72, 14.21], [12.67, 1.19, 4.81], [2.85, 7.72, 3.61], [7.29, 10.01, 7.65], [7.74, 10.29, 13.16], [13.86, 7.91, 2.49], [13.27, 12.77, 2.45], [9.32, 11.4, 2.62], [9.49, 3.39, 10.34], [10.95, 8.16, 12.05], [8.63, 3.87, 3.43], [1.47, 1.42, 6.99]]}}, "density": {"method": "The volume that VASP's r²SCAN+rVV10 gave after the learned potential's quench.", "known_error": "It was about 4% under the measured density in 32 chalcogenide glasses and films.", "g_per_cm3": 5.58}, "thermal_conductivity": {"method": "Calculated by the harmonic theory of Allen and Feldman, in r²SCAN+rVV10 without spin, by our plane-wave PAW DFT code. That relaxed the cell's atoms again at its volume, to 0.003 eV/Å, and found its force constants by perturbation theory, at 300 eV and Γ. They were interpolated to 4×4×4 wavevectors, with the long-ranged forces of the Born charges. A mode's diffusivity sums its couplings to the others by the heat flux, and we gave that sum's delta function a Gaussian's standard deviation of 0.33 meV, which is four spacings of the lower half of the modes. The modes have Bose–Einstein statistics, and the structure is frozen at every temperature. Anharmonicity, the long free paths of sound waves, any electrons' heat and a film's interfaces are left out.", "known_error": "It usually reads low, and it failed its check on changes. For about 35 chalcogenide glasses and films at room temperature, it gave a median of about 0.75 of the measured value, and 0.6 to 1.15 for eight in ten. Most bulk selenides read about 0.7, as did Ge₂Sb₂Te₅, the best-measured film, while one laboratory's films and two Te-rich glasses mostly read high. It followed the changes among bulk Ge–Ga–Se glasses, but among like tellurides it did worse than assuming none. Other temperatures are unchecked, and many such glasses soften or crystallise below 600 K.", "at_300_k_w_per_m_k": 0.153, "along_x_y_and_z_at_300_k_w_per_m_k": [0.136, 0.163, 0.16], "by_temperature_w_per_m_k": {"100 K": 0.141, "150 K": 0.148, "200 K": 0.151, "250 K": 0.152, "300 K": 0.153, "400 K": 0.154, "500 K": 0.154, "600 K": 0.154}}, "dielectric_response": {"method": "Perturbation theory in r²SCAN+rVV10 by our DFT code, on one shifted k-point, with the ions' part from the harmonic modes at Γ. One soft mode can dominate that part in a cell.", "known_error": "These weren't checked against measurements, and defect levels in a quenched cell's gap can inflate them. In 99 chalcogenide cells the electronic constant was a median 6% above that of a method in VASP, and the static one 9%. In this cell, the program warned that the k-points may be too few for this response.", "electronic_dielectric_constant": 15.4, "static_dielectric_constant": 30.7, "mean_born_charges_e": {"Sb": 1.73, "Se": -2.38}}, "notes_on_the_results": {"remarks": ["1 of the 6 melts showed Bragg peaks at first, and ended amorphous only when cooled again, faster."]}, "run_times": ["r²SCAN+rVV10 relaxation, perturbation theory with a field and Allen–Feldman sums in our DFT code (100 atoms): 1,432 s on 16 vCPUs (AMD EPYC)."]}